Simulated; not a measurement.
{"formula": "K4Ru2OCl10", "space_group": "I4/mmm", "property": "point defect", "of": {"defect": "N on O's site"}, "method": {"name": "r²SCAN+rVV10 supercell at one k-point, searched from several starting structures in PBEsol, corrected for its size, and set against HSE06's band edges", "program": "VASP 6.6.1, with our DFT code for the band edges and the permittivity, and pydefect 0.10.1 for the correction", "known_error": "Twenty-four acceptors' levels were 0.26 eV from measured ones on average, and mostly too deep; formation energies were 0.5 eV off for Schottky and Frenkel pairs, nearly all in halides, and a like calculation of neutral oxygen vacancies was 0.8 eV off."}, "notes": ["Charges from +1 to −1 were calculated, in a supercell of 51 atoms whose images lie 9.8 Å apart. There, at one mean-value k-point, away from Γ, VASP relaxed seven defect structures with PBEsol, and then, with r²SCAN+rVV10, the best at each charge that the defect held. A relaxation stops, often at its first step in the second functional, once it is predicted to gain under 4 meV more in the first or 8 meV in the second, and that gain is counted. One that runs out of steps may have up to 50 meV left. The size correction (after Kumagai and Oba) uses a static permittivity of 6.5 to 8.0 by axis.", "Only the nearest neighbours are listed, so longer bonds may be left out."], "caution": "Some of these results are doubtful; see the notes after them.", "structure": {"cell": {"a": 7.055, "c": 16.827}, "sites": [["K", "4c", 0, 0.5, 0], ["K", "4d", 0, 0.5, 0.25], ["Ru", "4e", 0, 0, 0.1059], ["O", "2a", 0, 0, 0], ["Cl", "4e", 0, 0, 0.2436], ["Cl", "16m", 0.2381, 0.2381, 0.114]], "relaxed_in": "r²SCAN+rVV10", "starting_structure": "a calculated one from the Materials Project"}, "values": {"host_band_gap_eV": 1.56, "stable_charges": null, "transition_levels": [{"charges": "0/-1", "above_valence_band_eV": null, "below_conduction_band_eV": null}], "formation_energy_with_fermi_level_at_valence_band_top_eV": {"0": null, "-1": 2.19}, "formation_energy_with_fermi_level_in_mid_gap_eV": null, "growth_for_these_energies": {"chemical_potentials_from_elements_at_0_K_eV": {"N": -1.03, "O": -1.82}, "in_equilibrium_with": ["N₂ gas at 1000 K and 1 bar", "solid KCl from the Materials Project", "solid RuO₂ from the Materials Project", "solid K₃Ru₂Cl₉ (structure by analogy)"]}, "unpaired_electrons": {"0": 1, "-1": 0}}, "ground_state": {"method": "r²SCAN+rVV10", "program": "our DFT code", "energy_above_hull_meV_per_atom": 0, "magnetic_order": "none"}, "notes_on_the_results": {"notes": ["Aligned by the mean electrostatic potential, HSE06's valence-band top lies 0.77 eV below r²SCAN+rVV10's, and its conduction-band bottom 0.08 eV above r²SCAN+rVV10's, whose gap is 0.72 eV with the supercell's settings. Unless it is said below, a deep level stays put while those edges move, so its depth changes by that edge's shift.", "It isn't known whether the defect can turn positive.", "At a charge of −1, it has 2 Ru at 1.74 Å, where O had 2 Ru at 1.78 Å. At a charge of 0, with one unpaired electron and 58% of the atoms' spin on two Ru, it has 2 Ru at 1.74 Å, where O had 2 Ru at 1.78 Å.", "By these energies the crystal can't form from Cl₂ and O₂ at 1000 K and 1 bar (−1.20 eV for Cl and −1.10 eV for O), so the growth that needs the least of those gases is taken, whether or not it is the best.", "The following capture's numbers are only for information, and aren't settled, since the energy of one of its two charges isn't. At a charge of −1 the defect can capture a hole from the valence-band top, which frees 1.19 eV. Its luminescence isn't settled, since with the atoms held the charge of 0 came out below its relaxed state, so these numbers are only for information. The relaxation is −0.20 eV within the cell, and −0.08 eV with the correction for its size, which would put the emission's peak at 1.27 eV.", "Not every starting structure settled in the search for a distortion that traps a hole at a charge of −1, so a lower state at a charge of 0 may have been missed.", "At a charge of 0 the search missed a lower structure, that of the next charge, so its energy and levels aren't settled. That charge may be the lowest in mid-gap, so the energy there isn't settled.", "These numbers aren't settled, and are only for information. The charges that came out stable are 0 and −1. With the Fermi level at the valence-band top, the formation energy came out at 1.12 eV at a charge of +1 and 1.00 eV at 0. Counted from the valence-band top, the runs put the level (0/−1) at 1.19 eV. In mid-gap the formation energy came out at 1.00 eV.", "The remaining notes are on the crystal's structure and ground state.", "At its size, the gap in r²SCAN+rVV10 is typically 20 to 40% too narrow, by our tests, and can be under half the real one."]}, "run_times": {"this_property": ["Our DFT code, r²SCAN single point, 2 runs (17 atoms): 10 s (32 k-points) and 21 s (147 k-points) on 4 vCPUs (AMD EPYC).", "Our DFT code, r²SCAN single point with band energies (17 atoms, 75 k-points, bands at 36 k-points): 9 s on 16 vCPUs (AMD EPYC).", "Our DFT code, r²SCAN single point with band energies (17 atoms, 75 k-points, bands at 14 k-points): 19 s on 4 vCPUs (AMD EPYC).", "Our DFT code, HSE06 single point with band energies (17 atoms, 32 k-points, bands at 1 k-point): 99 s on 16 vCPUs (AMD EPYC).", "Our DFT code, r²SCAN single point with band energies (17 atoms, 75 k-points, bands at 4 k-points): 17 s on 4 vCPUs (Intel Xeon).", "Our DFT code, r²SCAN DFPT Γ-point phonons, permittivity and Born charges with their ground state (17 atoms, 147 k-points, further k-points of its own for the field's response): 84 s on 16 vCPUs (AMD EPYC).", "pydefect, finite-size charge corrections, 8 runs: 2 to 4 s each on 4 vCPUs (AMD EPYC), summing to 23 s.", "Its runs, timed or not, include those on the perfect crystal, and any on an element, but not those behind its hull of competing phases."]}}